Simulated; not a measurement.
{"formula": "Ca6Mg2N", "space_group": "Fm-3m", "property": "electric field gradients and quadrupole couplings", "method": {"name": "r²SCAN", "program": "dft", "known_error": "These runs use the DFT code's usual PAW data, as the ground state did."}, "notes": ["The gradients are for atoms at rest. Vzz is the tensor's principal value of largest size. A coupling is the size of eQVzz/h, for the isotope's tabulated quadrupole moment Q (Stone, IAEA, INDC(NDS)-0833, 2021).", "The gradients are those of the magnetic state, whose order, uneven filling of the orbitals or slight distortion can give a site a gradient or an asymmetry that the structure's symmetry forbids. Where it makes a site's atoms differ, the largest is given. An NQR line leaves out the hyperfine field of that order, which would split it."], "caution": "The crystal's structure or ground state is in some doubt; see the notes after the results.", "values": {"sites": {"Ca": {"Vzz_1e21_V_per_m2": -3.25, "asymmetry": 0.0, "Vzz_axis": "along ⟨100⟩ (towards a neighbouring N)", "isotope": "43Ca", "quadrupole_coupling_size_MHz": 3.21, "highest_NQR_line_MHz": 0.687}, "Mg": {"Vzz_1e21_V_per_m2": 0.0}, "N": {"Vzz_1e21_V_per_m2": 0.0}}}, "structure": {"cell": {"a": 10.315}, "sites": [["Ca", "24e", 0.2353, 0, 0], ["Mg", "8c", 0.25, 0.25, 0.25], ["N", "4a", 0, 0, 0]], "relaxed_in": "r²SCAN", "starting_structure": "a calculated one from the Alexandria database"}, "ground_state": {"method": "r²SCAN", "program": "dft", "energy_above_hull_meV_per_atom": 0, "magnetic_order": "ferromagnetic", "kind_of_order_is_decided_in_this_method": false}, "notes_on_the_results": {"notes": ["Among the atoms of Ca, Vzz lies along 3 different directions.", "The remaining notes are on the crystal's structure and ground state.", "The magnetic order is undecided, since a rougher run with opposed spins, which are slight within the atomic spheres, ended near or below parallel spins and wasn't followed up. DFT often gives a metal weak moments that the real one lacks, so this one's may not be real."]}, "run_times": {"this_property": ["r²SCAN single point with electric field gradients (9 atoms, 11×11×11 k-mesh, spin-polarised): 57 s on 4 vCPUs (Intel Xeon).", "r²SCAN single point with electric field gradients on a coarser k-mesh as a check (9 atoms, 9×9×9 k-mesh, spin-polarised): 28 s on 4 vCPUs (Intel Xeon).", "Together these used 5.7 vCPU-minutes."]}}